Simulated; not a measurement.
{"formula": "LiTaO2", "space_group": "P6_3/mmc", "property": "point defect", "of": {"defect": "Ta vacancy"}, "method": {"name": "HSE06 supercell at one k-point, with the atoms held where r²SCAN left them after a search in PBEsol, and corrected for its size", "program": "VASP 6.6.1, with our DFT code for the band gap and the permittivities, and pydefect 0.10.1 for the correction", "known_error": "This sort of defect wasn't checked systematically, but donors' levels deeper than 0.1 eV were 0.3 eV from measured ones on average, and anion vacancies' 0.5 eV."}, "notes": ["Charges from +3 to −3 were calculated, in a supercell of 96 atoms whose images lie 10.0 Å apart. There, at one mean-value k-point, away from Γ, VASP relaxed 21 defect structures with PBEsol, and then, with r²SCAN, the best at each charge that the defect held. A relaxation stops, often at its first step in the second functional, once it is predicted to gain under 4 meV more in the first or 8 meV in the second, and that gain is counted. One that runs out of steps may have up to 50 meV left. The size correction (after Kumagai and Oba) uses a static permittivity of 8.7 to 16.7 by axis.", "Each charge's spin was chosen at a k-point that splits degenerate levels, and in PBEsol unless another came close there, so a higher one may be the true one.", "In such a compound of Ta, HSE06's gap may be too wide as well as too narrow, and the levels' depths err with it.", "The remaining notes are on the crystal's structure and ground state.", "The gap in r²SCAN is typically 20 to 30% too narrow, by our tests.", "With spin–orbit coupling a gap in r²SCAN is usually too narrow, so it needn't be nearer the real one than the gap without."], "caution": "Some of these results are doubtful; see the notes after them.", "values": {"host_band_gap_eV": 2.69, "stable_charges": null, "transition_levels": [{"charges": "+1/0", "above_valence_band_eV": 0.43, "below_conduction_band_eV": 2.26}, {"charges": "0/-1", "above_valence_band_eV": 0.8, "below_conduction_band_eV": 1.89}, {"charges": "-1/-2", "above_valence_band_eV": 1.17, "below_conduction_band_eV": 1.53}, {"charges": "-2/-3", "above_valence_band_eV": 2.19, "below_conduction_band_eV": 0.5}]}, "structure": {"cell": {"a": 2.891, "c": 10.48}, "sites": [["Li", "2a", 0, 0, 0], ["Ta", "2c", "1/3", "2/3", 0.25], ["O", "4f", "1/3", "2/3", 0.6227]], "relaxed_in": "r²SCAN", "starting_structure": "a calculated one from the Alexandria database"}, "ground_state": {"method": "r²SCAN", "program": "our DFT code", "energy_above_hull_meV_per_atom": 0, "magnetic_order": "none"}, "notes_on_the_results": {"notes": ["VASP then ran HSE06 on five of the defect's structures and on the perfect cell, with the atoms held. Those are the states that were stable in r²SCAN or might become so, and the hybrid hasn't tested any other charge. The valence-band top is the perfect cell's highest level, moved by r²SCAN's step from its k-point to the true top, and the gap of 2.7 eV is HSE06's by our DFT code. These values leave out spin–orbit coupling, which narrows the ground state's gap by 0.22 eV.", "The study in r²SCAN has these doubts. A separate search, for the crystal's doping limits, found this defect lower, with a formation energy at the valence-band top of 8.65 eV at a charge of −4 and 11.49 eV at −5. So which charges are stable isn't settled, nor is any level or energy that this undercuts. Two or more of the vacancy's holes can bond the anions around it in many ways, and the search began from few of those. In our tests on cations' vacancies a wider one lowered some states by over 1 eV, and changed the stable charges of 25 of 38, mostly by adding a positive one low in the gap. So at the charges that hold that many holes the energy may be too high, and a stable charge or a level may be missing or wrong. The hybrid ran only on its structures, so a level beside a charge of −4 and −5 isn't settled here either.", "As the Fermi level rises through the gap, the defect's charge seems to go from +1 to 0, then −1, then −2, then −3. (+1/0) lies 0.43 eV above the valence-band top and 2.26 eV below the conduction-band bottom. (0/−1) lies 0.80 eV above the valence-band top and 1.89 eV below the conduction-band bottom. (−1/−2) lies 1.17 eV above the valence-band top and 1.53 eV below the conduction-band bottom. (−2/−3) lies 2.19 eV above the valence-band top and 0.50 eV below the conduction-band bottom.", "Counting from the valence-band top, the study from r²SCAN's energies, in the same gap, has (+1/0) at 0.30 eV; (0/−1) at 0.64 eV; (−1/−2) at 1.12 eV; (−2/−3) at 2.05 eV.", "At a charge of +1, its 6 nearest O (at first 2.14 Å away) move about 0.1 Å outwards. At a charge of 0, with one unpaired electron and 77% of the atoms' spin on two Ta, its 6 nearest O (at first 2.14 Å away) move about 0.1 Å outwards. At a charge of −1, with two unpaired electrons and 87% of the atoms' spin on six Ta, its 6 nearest O (at first 2.14 Å away) move about 0.1 Å outwards. At a charge of −2, with one unpaired electron and 87% of the atoms' spin on six Ta, its 6 nearest O (at first 2.14 Å away) move about 0.1 Å outwards. At a charge of −3, its 6 nearest O (at first 2.14 Å away) move about 0.1 Å outwards.", "Not every starting structure settled in the search for a distortion that traps a hole at a charge of −3, so a lower state at a charge of −2 may have been missed.", "In r²SCAN another spin lay about as low at a charge of −2 and −3. The hybrid wasn't run with that spin, so such a charge may be more stable than it seems here."]}, "run_times": {"this_property": ["Our DFT code, r²SCAN single point (8 atoms, 192 k-points): 3 s on 4 vCPUs (Intel Xeon 6975P-C).", "Our DFT code, HSE06 single point with band energies (8 atoms, 192 k-points, bands at 3 k-points): 24 s on 16 vCPUs (AMD EPYC).", "Our DFT code, r²SCAN single point with band energies (8 atoms, 300 k-points, bands at 4 k-points): 6 s on 4 vCPUs (AMD EPYC).", "Our DFT code, r²SCAN DFPT Γ-point phonons, permittivity and Born charges with their ground state (8 atoms, 243 k-points, further k-points of its own for the field's response): 12 s on 16 vCPUs (AMD EPYC).", "pydefect, finite-size charge corrections, 57 runs: 2 to 5 s each on 4 vCPUs, summing to 2.7 min.", "Its runs, timed or not, include those on the perfect crystal, and the semilocal search for the defect's structures."]}}